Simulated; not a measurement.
{"formula": "BaPdSe2", "space_group": "Cmcm", "property": "Bader charges", "method": {"name": "r²SCAN+rVV10, with Bader's analysis of the density", "program": "our DFT code", "known_error": "In our tests on over 100 crystals, our DFT code's and VASP's mean charges of an element differed by 0.01 e in the median, and by about 0.3 e at most, in perchlorates, where our DFT code's match a calculation with all the electrons."}, "notes": ["A Bader charge is not an oxidation state: in a salt it's usually smaller, and in an alloy it also counts how the atoms share the space.", "Our own script averages the atoms' charges, and gives any maximum of the density on a bond between two like atoms of a non-metal or metalloid to those atoms."], "caution": "The crystal's structure or ground state is in some doubt; see the notes after the results.", "values": {"mean_charges_e": {"Ba": 1.47, "Pd": 0.14, "Se": -0.8}, "mean_basin_volumes_Å3": {"Ba": 27.5, "Pd": 22.1, "Se": 31.4}}, "structure": {"cell": {"a": 7.083, "b": 11.057, "c": 5.739}, "sites": [["Ba", "4c", 0, 0.3513, 0.25], ["Pd", "4a", 0, 0, 0], ["Se", "8g", 0.2401, 0.1004, 0.25]], "relaxed_in": "r²SCAN+rVV10", "starting_structure": "a calculated one from the Alexandria database"}, "ground_state": {"method": "r²SCAN+rVV10", "program": "our DFT code", "energy_above_hull_meV_per_atom": 32, "magnetic_order": "none"}, "notes_on_the_results": {"notes": ["The remaining notes are on the crystal's structure and ground state.", "In r²SCAN+rVV10, a gap as narrow as this crystal's is often half the real one, or less."]}, "run_times": {"this_property": ["Our DFT code, r²SCAN+rVV10 single point with Bader charges (8 atoms, 192 k-points): 23 s on 4 vCPUs (AMD EPYC)."]}}